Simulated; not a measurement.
{"property": "adsorption energy", "adsorbate": "TiCp(OMe)3", "adsorbate_name": "(cyclopentadienyl)trimethoxotitanium", "adsorbate_formula": "C8H14O3Ti", "surface": "α-cristobalite SiO₂(101) with 4.9 single silanols per nm²", "series": ["Adsorption of compounds of Ti on α-cristobalite SiO₂(101) with 4.9 single silanols per nm², changing the ligands", "Adsorption of TiCp(OMe)3 on the metals, nitrides and oxides that meet in selective deposition, changing the surface"], "definition": "The energy of the slab with one adsorbate, less those of the relaxed clean slab and the free adsorbate, so that a negative one means binding. It has no zero-point, thermal or spin–orbit term.", "method": "Plane-wave PAW DFT, with a dipole correction and Gaussian smearing of 0.01 eV, extrapolated to none. r²SCAN+rVV10 relaxed the slabs at a cutoff of 570 eV with the Γ point. rev-vdW-DF2, RPBE-D3, HSE06-D3 and ωB97M-V are self-consistent single points on those structures, at 510 eV (570 for ωB97M-V). D3 is the dftd3 library's, with zero damping for RPBE and Becke–Johnson damping for HSE06. The free adsorbate is in a box, at Γ, relaxed from a conformer that the learned potential OrbMol chose. The DFT code's cutoffs are the middle of a smooth edge, and its single points have its search for lower electronic states. The slab's runs have no spin, and that with the adsorbate was tested for a magnetic state.", "slab": "The slab was cut from the bulk crystal, with two sheets of tetrahedra. Its lowest layers are held at the bulk's places, and their cut bonds are capped with H. Its top was annealed with the learned potential PET-MAD-S 1.6, and r²SCAN+rVV10 then chose among several forms. Its cell has 64 O, 32 Si and 16 H, and one adsorbate on one side, which is 0.61 per nm².", "search": "The learned potential PET-MAD with D3 and another learned potential proposed poses from 240 starts and 48 further moves. DFT took a few steps in 14 trials, and went on to relax 4. The search was for the whole molecule, and didn't look for its reactions, whose products may lie much lower. A further search with PET-MAD, from 80 more starts, let the molecule's ligands slip on its metal, and DFT's trials include its best whole poses. Starts were put in contact, so a barrier may lie between the gas and a structure here.", "known_errors": "Against 14 measured energies of small molecules on hydroxylated silica, r²SCAN+rVV10 failed our check. It missed them by 0.51 eV on average (95% of their mean), mostly binding too strongly, and changes between like cases by 0.30 eV (326%). The other methods' errors in the energies were 83% in rev-vdW-DF2, 78% in RPBE-D3, 101% in HSE06-D3 and 93% in ωB97M-V. All but one of those cases set a powder against the best site of a small patch of glass, which has deep hollows and strained Si. They leave out additions across a Si–O bond, by a rule made after the first results. On quartz, the one crystal, r²SCAN+rVV10's error was 5%. None of those adsorbates had Ti. In 76 adsorptions of molecules on silicon and, less often, its oxide and nitride, mostly weak ones, the mean differences from our values corrected to CCSD(T) were 8% (0.05 eV) for r²SCAN+rVV10, 10% for rev-vdW-DF2, 12% for ωB97M-V, 15% for RPBE-D3 and 17% for HSE06-D3. In 70 random cases, two searches that were at least as thorough as this one differed by over 0.05 eV in five (by up to 1.2 eV, or about 50%), and in a sixth only one of them found a minimum with the molecule whole. So a lower structure is missed in a few per cent or more. In 25 cases, 1.3 to 2 times the area moved the energy by 0.02 eV on average (1%), and 0.19 at most. In 27 cases on nine crystalline faces, a slab half as thick again moved it by 0.01 eV on average (1%) and 0.08 at most, but on rutile TiO₂(110) the thickness moved it by up to 0.3 eV (12%).", "adsorption_energy_eV": {"r²SCAN+rVV10": -1.25, "rev-vdW-DF2": -1.11, "RPBE-D3": -1.12, "HSE06-D3": -1.3, "ωB97M-V": -1.27}, "agreement": "The 5 functionals agree on the sign. They span 0.19 eV, or 15% of r²SCAN+rVV10's value.", "log10_of_the_desorption_rate_per_s": {"about": "Only an estimate, which takes the binding energy for the barrier. Its prefactor of 1e16 per second is assumed, and could be off by two or three powers of ten. Each 0.1 eV of error in the energy is about another, and r²SCAN+rVV10 mostly binds too strongly, so the true rate is probably higher, and may lie outside the range. A reaction may come first.", "150 °C": {"r²SCAN+rVV10": 1, "range_over_the_functionals": [1, 3]}, "300 °C": {"r²SCAN+rVV10": 5, "range_over_the_functionals": [5, 6]}}, "in_r²SCAN+rVV10": {"geometry": {"about": "A bond here is a distance within 0.4 Å of the sum of two covalent radii, or 0.3 Å with H.", "binding": "No atom of it is within bonding distance of the surface. It accepts 3 hydrogen bonds.", "hydrogen_bonds_ang": [{"surface O–H···O": 1.72}, {"surface O–H···O": 1.76}, {"surface O–H···O": 2.09}], "height_of_its_lowest_C_over_the_outermost_O_ang": 1.09, "its_most_changed_bonds_free_and_adsorbed_ang": {"Ti–O": [[1.808, 1.885], [1.816, 1.798], [1.826, 1.831]], "C–O": [[1.391, 1.43], [1.395, 1.416], [1.391, 1.394]], "Ti–C": [[2.405, 2.366], [2.405, 2.37], [2.379, 2.385], [2.384, 2.387]]}, "largest_move_in_the_slab_but_for_H_ang": {"O": 0.38}, "shortest_distance_to_its_periodic_images_ang": 6.13}, "parts_of_the_energy_eV": {"straining_the_slab": 0.38, "straining_the_adsorbate": 0.14, "between_its_periodic_images_without_the_slab": 0.0, "joining_the_two_in_those_shapes": -1.77}, "rVV10's_term_within_the_whole_eV": -0.45, "bader_charges_e": {"net_on_the_adsorbate's_atoms": 0.08, "at_its_closest_bonds_before_and_after": {"surface H (which had bonds to 1 O)": [0.62, 0.65], "adsorbate O (which had bonds to 1 C and 1 Ti)": [-1.16, -1.17]}}, "dipole_of_the_free_adsorbate_debye": 1.83, "shift_of_the_vacuum_level_on_adsorption_eV": -0.98, "other_relaxed_structures": [{"binding": "Its Ti is bonded to 1 O of the surface; 1 of its O is bonded to 1 Si of the surface. It accepts 2 hydrogen bonds.", "closest_bonds": ["adsorbate Ti (which had bonds to 5 C and 3 O) to surface O (which had bonds to 1 H and 1 Si), 2.09 Å", "adsorbate O (which had bonds to 1 C and 1 Ti) to surface Si (which had bonds to 4 O), 1.86 Å"], "energy_from_the_same_zero_eV": -1.21}], "structure": {"about": "In Å, from the slab's nearest atom, with z along the outward normal.", "cell_ang": [[12.857, 0.0, 0.0], [-2.052, 12.692, 0.0], [0.0, 0.0, 29.0]], "adsorbate": ["Ti -2.24 0.18 2.11", "C -2.12 -2.04 1.24", "C -3.30 -1.96 2.01", "C -2.93 -1.72 3.35", "C -1.51 -1.66 3.41", "C -1.01 -1.87 2.10", "H -2.07 -2.19 0.17", "H -4.30 -2.04 1.62", "H -3.60 -1.57 4.18", "H -0.92 -1.46 4.29", "H 0.02 -1.85 1.80", "C 0.45 1.21 2.03", "O -0.72 0.92 1.26", "H 0.76 0.34 2.61", "H 0.25 2.04 2.71", "H 1.26 1.49 1.35", "C -5.03 0.59 0.88", "O -3.66 0.81 1.14", "H -5.16 -0.09 0.03", "H -5.51 1.54 0.63", "H -5.53 0.17 1.76", "C -2.29 1.23 5.00", "O -2.27 1.16 3.61", "H -3.16 1.80 5.34", "H -2.34 0.23 5.45", "H -1.38 1.72 5.37"], "nearest_atoms_of_the_slab": ["H 0.00 0.00 0.00", "H -3.31 2.21 0.14", "H -0.43 2.61 0.07", "O -5.33 -3.32 -0.26", "O 0.27 3.24 -0.14", "O -3.77 -1.60 -1.61", "O 0.59 -0.60 -0.51", "O -3.24 2.84 -0.61", "O -1.26 -1.44 -2.32", "O -6.36 -1.73 -2.04", "O -7.44 1.62 -1.58", "H -5.12 -4.26 -0.20", "H 3.13 -0.46 -0.01", "Si -5.04 -2.60 -1.70", "O -4.96 1.73 -2.42", "Si -2.72 -0.80 -2.56", "Si 0.29 -1.06 -2.03", "O -2.60 0.75 -2.13", "O 3.96 0.00 -0.17", "Si -6.42 2.38 -2.58", "Si -3.43 2.14 -2.07", "O -2.63 -4.88 -2.04", "O -0.04 -4.74 -1.59", "O 2.80 1.49 -2.04", "O -6.28 3.94 -2.18", "Si 0.41 3.84 -1.63"]}}, "orbital_levels_from_the_vacuum_eV": {"about": "A thin slab's edges differ from a thick crystal's, and may be those of either face. An empty level within 1.2 eV of the vacuum is left out.", "r²SCAN+rVV10": {"clean_slab_over_the_whole_zone": {"highest_filled": -8.31, "lowest_empty": -1.59}, "free_adsorbate": {"highest_filled": -5.82, "lowest_empty": -1.52}, "with_the_adsorbate_on_the_mesh": {"highest_filled": -6.16, "lowest_empty": -2.19, "shares_of_those_on_the_adsorbate": [0.97, 0.98]}}, "HSE06": {"clean_slab_over_the_whole_zone": {"highest_filled": -9.17, "lowest_empty": -1.4}, "free_adsorbate": {"highest_filled": -6.45}, "with_the_adsorbate_on_the_mesh": {"highest_filled": -6.72, "lowest_empty": -1.69, "shares_of_those_on_the_adsorbate": [0.98, 0.98]}}}, "runs_below": "They are those on the slab with its adsorbate, and any that ran out of memory. The references' had like inputs, and are left out with their warnings. The first steps were stopped after six on purpose, which the DFT code can call a failure.", "run_times": ["relaxations with a learned potential, and not DFT (138 atoms): 60 s on one shared H100.", "search for poses with the learned potential PET-MAD-S 1.6.0 and D3, 2 runs (138 atoms): 1,859 to 1,949 s each on 16 vCPUs (AMD EPYC, Intel Xeon).", "r²SCAN+rVV10 first steps from several poses in the DFT code, 4 runs (138 atoms): 286 to 603 s each on 8 vCPUs (AMD EPYC).", "r²SCAN+rVV10 relaxation, 4 runs (138 atoms): 399 to 605 s each on 8 vCPUs (AMD EPYC, Intel Xeon).", "r²SCAN+rVV10 single point, 2 runs (138 atoms): 254 to 423 s each on 8 vCPUs (AMD EPYC, Intel Xeon).", "run in the DFT code that needed more memory: 190 s on 8 vCPUs (AMD EPYC).", "r²SCAN+rVV10 single point (138 atoms): 145 s on 16 vCPUs (AMD EPYC).", "rev-vdW-DF2 and RPBE single points (138 atoms): 119 s on 8 vCPUs (Intel Xeon).", "HSE06 single point (138 atoms): 12 s on one H200.", "ωB97M-V single point (138 atoms): 20 s on one H200."]}